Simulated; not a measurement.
{"formula": "Zn2V3O8", "space_group": "C2/m", "property": "Bader charges", "method": {"name": "r²SCAN+U (U = 1 eV on V), with Bader's analysis of the density", "program": "our DFT code", "known_error": "In our tests on over 100 crystals, our DFT code's and VASP's mean charges of an element differed by 0.01 e in the median, and by about 0.3 e at most, in perchlorates, where our DFT code's match a calculation with all the electrons."}, "notes": ["Sites are numbered by element in the order of the structure's list, and are given only where an element's atoms differ by 0.05 e or more.", "A Bader charge is not an oxidation state: in a salt it's usually smaller, and in an alloy it also counts how the atoms share the space.", "Our own script averages the atoms' charges, and gives any maximum of the density on a bond between two like atoms of a non-metal or metalloid to those atoms.", "The remaining notes are on the crystal's structure and ground state.", "r²SCAN+U can choose the wrong magnetic order, or give one to a crystal that really has none.", "A U can give moments to a compound with one d electron that really has none, as it does the metal SrVO₃, and VO₂, whose ions really pair."], "caution": "The crystal's structure or ground state is in some doubt; see the notes after the results.", "values": {"mean_charges_e": {"Zn": 1.41, "V": 2.19, "O": -1.17}, "charges_of_unlike_sites_e": {"O1": -1.15, "O2": -1.13, "O3": -1.21}, "mean_basin_volumes_Å3": {"Zn": 9.8, "V": 6.8, "O": 12.3}}, "structure": {"cell": {"a": 9.859, "b": 5.848, "c": 4.905, "beta": 102.15}, "sites": [["Zn", "4i", 0.2892, 0, 0.9081], ["V", "2a", 0, 0, 0], ["V", "4h", 0, 0.2655, 0.5], ["O", "4i", 0.0997, 0, 0.356], ["O", "4i", 0.3948, 0, 0.6152], ["O", "8j", 0.1189, 0.2281, 0.8552]], "relaxed_in": "r²SCAN+U (U = 1 eV on V)", "starting_structure": "a calculated one from the Alexandria database"}, "ground_state": {"method": "r²SCAN+U", "program": "our DFT code", "energy_above_hull_meV_per_atom": 46, "magnetic_order": "antiferromagnetic"}, "notes_on_the_results": {"notes": ["The remaining notes are on the crystal's structure and ground state.", "Another structure of this formula, one from the Materials Project in space group P31c, lies 18 meV per atom below the crystal."]}, "run_times": {"this_property": ["Our DFT code, r²SCAN+U single point with Bader charges (26 atoms, 192 k-points, spin-polarised): 95 s on 16 vCPUs (AMD EPYC)."]}}